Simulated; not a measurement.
{"formula": "KNiRhBr6", "space_group": "P312", "property": "relaxed structure and formation energy", "method": {"name": "r²SCAN+U+rVV10 (U = 2.4 eV on Ni)", "program": "dft", "known_error": "On oxides and halides with a U in our tests, it missed measured formation enthalpies by 0.03 eV per atom and volumes by 2% on average. Its competing phases and elements may have used any of our builds. Put on one zero, their energies agreed within 0.13 meV per atom in nine of ten, but about one magnetic run in fifty ended in another state."}, "notes": ["A learned potential took the relaxation's first steps, and DFT finished it. No distortion of lower symmetry was looked for, except any that an order of spins or orbitals brings, so the crystal may be unstable against one.", "The hull is built from a list of measured and predicted phases of these elements, in the same method. Most of those were relaxed by a learned potential and then loosely by DFT, which in a few left the potential's cell as it was.", "The energies of the metals with a U, and of O₂, F₂ and Cl₂, each have a shift that is fitted to measured formation enthalpies.", "The formation energy is relative to bcc K, Ni's fitted energy, fcc Rh and solid Br₂.", "Our list of phases has no other structure of this formula, so none was compared.", "In our tests on five chlorides and bromides, the gap in r²SCAN with a U was up to 1.5 eV too narrow.", "r²SCAN+U+rVV10 can choose the wrong magnetic order, or give one to a crystal that really has none."], "caution": "Some of these results are doubtful; see the notes after them.", "structure": {"cell": {"a": 6.491, "c": 7.224}, "sites": [["K", "1a", 0, 0, 0], ["Ni", "1d", "1/3", "2/3", 0.5], ["Rh", "1f", "2/3", "1/3", 0.5], ["Br", "6l", 0.3661, 0.0068, 0.3027]], "relaxed_in": "r²SCAN+U+rVV10 (U = 2.4 eV on Ni)", "before_relaxation": {"source": "a calculated one from the Alexandria database", "space_group": "P312", "cell": {"a": 6.591, "c": 7.467}, "sites": [["K", "1a", 0, 0, 0], ["Ni", "1d", "1/3", "2/3", 0.5], ["Rh", "1f", "2/3", "1/3", 0.5], ["Br", "6l", 0.3686, 0.0043, 0.3098]]}}, "values": {"formation_energy_eV_per_atom": -0.873, "energy_above_hull_meV_per_atom": 39, "band_gap_eV": 1.9, "gap_is_direct": false, "least_direct_gap_eV": 1.97, "density_g_per_cm3": 4.28, "volume_Å3_per_atom": 29.29, "magnetic_order": "ferromagnetic", "kind_of_order_is_decided_in_this_method": false, "net_moment_μB_per_formula_unit": 2.0, "dimensions_of_bonding": 3, "is_polar": false, "nearest_neighbours_Å": {"Rh–Br": 2.49, "Ni–Br": 2.55, "K–Br": 3.21}, "neighbours": {"K": "6 Br at 3.21 Å [KBr₆ octahedron, angles 79 to 102°]", "Ni": "6 Br at 2.55 Å [NiBr₆ octahedron, angles 83 to 95°]", "Rh": "6 Br at 2.49 Å [RhBr₆ octahedron, angles 85 to 94°]", "Br": "1 Rh at 2.49 Å, 1 Ni at 2.55 Å (Rh–Br–Ni 96°) and 1 K at 3.21 Å"}, "shortest_distances_of_other_pairs_Å": {"Ni–Rh": 3.75}, "lowest_mixture_of_other_formulas": [{"formula": "K3RhBr6", "space_group": "P2_1/c", "share_of_atoms": 0.37, "formation_energy_eV_per_atom": -1.413, "structure_is_by_analogy": true}, {"formula": "NiBr2", "space_group": "R-3m", "share_of_atoms": 0.333, "formation_energy_eV_per_atom": -0.666, "structure_is_from": "the Materials Project"}, {"formula": "RhBr3", "space_group": "C2/m", "share_of_atoms": 0.296, "formation_energy_eV_per_atom": -0.563, "structure_is_from": "the Materials Project"}], "energy_above_that_mixture_meV_per_atom": 39}, "notes_on_the_results": {"notes": ["Another state ties with parallel spins, which are shown by convention.", "The lowest orders that were compared lie within 1 meV per magnetic atom of each other, so in this method the crystal would order only below about 10 K, if at all, unless other pairs of spins couple more strongly.", "Through its 6 Br, Ni shares edges with 3 Rh. Through its 6 Br, Rh shares edges with 3 Ni. That count leaves out K.", "The magnetic order is undecided, since the lowest states are too close to rank with confidence.", "Occupations of the d shells' natural orbitals, out of 1 for each spin, with U = 2.4 eV on Ni: Ni, majority 1.00 × 5 and minority 1.00 × 3, 0.19 × 2.", "The band gap runs from the top of the valence bands at a point near k = (0.32, 0.32, 0.01) in the minority spin to the bottom of the conduction bands at a point near k = (0.34, 0.33, 0.32) in the other. At their nearest, the two edges' k-points lie 0.27 Å⁻¹ apart. The least direct gap within one spin lies at a point near k = (0.32, 0.32, 0.19). Here k is in the reciprocal axes of the conventional cell."]}, "run_times": {"relaxation_and_ground_state": ["The learned potential PET-OMat, first guess at the structure, which DFT may not use (9 atoms): 12 s on 4 vCPUs (AMD EPYC).", "r²SCAN+U+rVV10 single point, 8 runs: from 8 s (9 atoms, 3×3×3 k-mesh, light settings) to 33 s (9 atoms, 180 k-points, spin-polarised) on 4 vCPUs (Intel Xeon), summing to 2.5 min.", "r²SCAN+U+rVV10 single point, 2 runs (spin-polarised): 17 s (9 atoms, 192 k-points) and 23 s (18 atoms, 96 k-points) on 16 vCPUs (Intel Xeon).", "r²SCAN+U+rVV10 relaxation (9 atoms, 48 k-points, spin-polarised, 6 steps): 11 s on 16 vCPUs (Intel Xeon).", "r²SCAN+U+rVV10 single point with band energies, 2 runs (9 atoms, 192 k-points, spin-polarised): 21 s (bands at 56 k-points) and 24 s (bands at 43 k-points) on 16 vCPUs (Intel Xeon).", "Together these used 36 vCPU-minutes."]}}